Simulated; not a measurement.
{"formula": "Tl2SnCl2F4", "space_group": "C2/m", "property": "electric field gradients and quadrupole couplings", "method": {"name": "r²SCAN+rVV10", "program": "dft", "known_error": "In our tests on 74 crystals, 83 quadrupole couplings of various elements lay typically 10% from the measured ones, and within 25% four times in five, though small ones can be far off."}, "notes": ["The gradients are for atoms at rest. Vzz is the tensor's principal value of largest size. A coupling is the size of eQVzz/h, for the isotope's tabulated quadrupole moment Q (Stone, IAEA, INDC(NDS)-0833, 2021).", "Spin–orbit coupling is left out, which can move the gradients at and beside Tl and Sn. In our tests it moved some heavy elements' by next to nothing, and Bi's in Bi₂Se₃ by over half.", "We haven't compared a gradient at Tl with measurement, so the known error doesn't cover it.", "The remaining notes are on the crystal's structure and ground state.", "Without spin–orbit coupling, the gap in r²SCAN+rVV10 of a halide of Tl or Pb is typically about 10% too narrow."], "caution": "Some of these results are doubtful; see the notes after them.", "values": {"sites": {"Tl": {"Vzz_1e21_V_per_m2": 5.23, "asymmetry": 0.99}, "Sn": {"Vzz_1e21_V_per_m2": 5.82, "asymmetry": 0.65}, "Cl": {"Vzz_1e21_V_per_m2": 14.2, "asymmetry": 0.12, "Vzz_axis": "towards a neighbouring Sn", "isotope": "35Cl", "quadrupole_coupling_size_MHz": 28.0, "highest_NQR_line_MHz": 14.1}, "F": {"Vzz_1e21_V_per_m2": 12.0, "asymmetry": 0.13}}}, "structure": {"cell": {"a": 11.505, "b": 6.226, "c": 5.121, "beta": 94.12}, "sites": [["Tl", "4i", 0.3613, 0, 0.3286], ["Sn", "2a", 0, 0, 0], ["Cl", "4i", 0.1866, 0, 0.8038], ["F", "8j", 0.0592, 0.2308, 0.2398]], "relaxed_in": "r²SCAN+rVV10", "starting_structure": "a calculated one from the Alexandria database"}, "ground_state": {"method": "r²SCAN+rVV10", "program": "dft", "energy_above_hull_meV_per_atom": 29, "magnetic_order": "none"}, "notes_on_the_results": {"notes": ["By Löwdin's projections, Cl's p orbital along the axis of Vzz holds 1.64 electrons, and the two across it 1.87 each on average. These counts move charge from anions to cations, so they compare only between sites with like neighbours, and to about 0.03 electron. In our tests such counts followed large changes of a gradient, but not always those of about 10%.", "Where the asymmetry is near 1, Vzz's sign and axis say little.", "The remaining notes are on the crystal's structure and ground state.", "The crystal's strongest bonds, judged by their lengths, formed layers before its relaxation, and now form a three-dimensional network."]}, "run_times": {"this_property": ["r²SCAN+rVV10 single point with electric field gradients (9 atoms, 243 k-points): 5 s on 16 vCPUs (Intel Xeon).", "r²SCAN+rVV10 single point (9 atoms, 243 k-points): 7 s on 16 vCPUs (Intel Xeon).", "Together these used 3.2 vCPU-minutes."]}}